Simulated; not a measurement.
{"material": "amorphous Hf₈₀Y₁₂Sr₈ oxynitride with 6% N", "nominal_atomic_percent": {"Hf": 28.51, "N": 3.86, "O": 60.5, "Sr": 2.85, "Y": 4.28}, "how_its_cells_were_made": "The learned potential PET-MAD-S 1.6 cooled 6 melts of about 100 atoms (starting temperature 4400 to 4500 K) at 97 to 99 K/ps, with its pressure corrected to DFT's, to 45% of their starting temperature, and then to 300 K in a few ps. VASP, in r²SCAN+rVV10 without spin, then relaxed each glass's atoms and volume at 0 K. Springs kept the hot anions from pairing. So fast a quench leaves more disorder than a real glass has, and the composition may really crystallise or unmix.", "cell": "Number 5 of 6. One cell's values scatter about the glass's.", "atoms_in_the_cell": {"Hf": 29, "N": 4, "O": 61, "Sr": 3, "Y": 4}, "structure": {"method": "A learned potential's quench, last relaxed in r²SCAN+rVV10 by our DFT code.", "cubic_cell_side_angstrom": 11.001, "positions_angstrom": {"Hf": [[9.27, 4.79, 10.37], [10.47, 2.83, 8.09], [5.99, 5.87, 10.72], [1.36, 3.22, 2.39], [10.37, 1.55, 0.19], [7.23, 0.61, 5.72], [5.59, 6.23, 3.14], [9.42, 6.66, 2.79], [9.69, 5.07, 5.95], [1.68, 3.33, 5.66], [4.13, 9.05, 4.45], [4.3, 0.07, 7.35], [3.86, 6.79, 6.4], [0.64, 10.34, 8.63], [4.85, 3.11, 2.41], [5.81, 2.74, 9.61], [7.46, 7.86, 5.35], [0.38, 8.35, 5.17], [6.87, 1.02, 1.0], [6.24, 8.71, 8.35], [2.98, 5.29, 0.56], [1.98, 5.99, 3.78], [2.93, 0.84, 3.77], [8.25, 0.01, 8.81], [5.38, 3.3, 5.84], [10.65, 0.44, 5.61], [7.19, 5.05, 7.89], [4.99, 8.8, 0.83], [3.2, 8.46, 9.27]], "N": [[4.41, 8.73, 7.28], [2.54, 7.81, 4.96], [9.27, 4.55, 7.99], [7.29, 4.41, 9.98]], "O": [[3.1, 3.36, 1.18], [0.79, 4.3, 4.1], [9.84, 9.85, 9.38], [4.77, 1.28, 3.1], [9.32, 8.06, 4.62], [10.34, 3.04, 5.95], [5.41, 4.34, 4.06], [2.71, 10.46, 8.61], [6.4, 10.79, 7.64], [7.46, 7.03, 3.28], [3.13, 9.98, 3.03], [4.95, 9.43, 9.81], [7.81, 8.53, 7.13], [5.32, 1.27, 5.98], [0.15, 9.69, 6.69], [5.41, 7.21, 5.06], [5.61, 4.97, 1.5], [0.4, 7.18, 3.39], [1.86, 5.18, 9.98], [1.17, 8.39, 9.13], [4.92, 8.12, 2.74], [7.05, 2.53, 2.3], [3.44, 10.71, 5.5], [9.86, 6.56, 9.72], [7.06, 1.22, 10.0], [9.47, 1.54, 9.36], [3.44, 2.88, 6.51], [4.55, 4.41, 10.03], [6.67, 7.56, 0.53], [4.29, 1.71, 8.79], [8.96, 0.75, 4.39], [3.01, 9.23, 0.3], [1.22, 1.5, 4.86], [4.13, 6.94, 10.81], [0.5, 1.12, 7.5], [3.56, 5.97, 2.62], [6.17, 10.28, 1.49], [2.68, 5.24, 5.59], [10.99, 6.54, 6.31], [2.91, 6.6, 8.15], [1.33, 5.18, 1.75], [0.15, 10.06, 4.14], [10.44, 2.7, 1.91], [7.42, 9.49, 9.79], [6.72, 9.79, 4.81], [9.01, 5.66, 1.13], [5.06, 5.12, 6.95], [6.42, 3.2, 7.68], [9.72, 8.38, 1.63], [7.28, 2.62, 5.21], [6.4, 6.72, 8.81], [8.87, 0.53, 6.92], [5.23, 2.14, 0.51], [9.23, 4.98, 3.98], [8.87, 0.52, 1.03], [1.14, 3.99, 7.61], [2.99, 3.02, 3.74], [1.76, 1.16, 2.08], [0.78, 0.35, 10.54], [10.72, 3.39, 10.21], [7.82, 5.9, 6.12]], "Sr": [[3.18, 0.76, 10.9], [1.07, 9.54, 1.78], [8.44, 9.89, 2.94]], "Y": [[8.87, 8.21, 10.69], [0.64, 6.32, 8.49], [3.24, 4.28, 8.3], [8.77, 2.85, 3.54]]}}, "density": {"method": "The volume that VASP's r²SCAN+rVV10 gave after the learned potential's quench.", "known_error": "It was 4% from the measured density (root mean square) in 45 oxide glasses and dense films.", "g_per_cm3": 8.51}, "thermal_conductivity": {"method": "Calculated by the harmonic theory of Allen and Feldman, in r²SCAN+rVV10 without spin, by our plane-wave PAW DFT code. That relaxed the cell's atoms again at its volume, to 0.003 eV/Å, and found its force constants by perturbation theory, at 500 eV and Γ. They were interpolated to 4×4×4 wavevectors, with the long-ranged forces of the Born charges. A mode's diffusivity sums its couplings to the others by the heat flux, and we gave that sum's delta function a Gaussian's standard deviation of 1.1 meV, which is four spacings of the lower half of the modes. The modes have Bose–Einstein statistics, and the structure is frozen at every temperature. Anharmonicity, the long free paths of sound waves, any electrons' heat and a film's interfaces are left out.", "known_error": "It usually reads low, and it failed its check on films. For about 55 bulk oxide glasses at room temperature, it gave a median 0.8 of the measured value, and 0.65 to 1.1 for eight in ten. About a quarter of those were measured as diffusivities, which we multiplied by our own heat capacities. For 19 oxide and nitride films the median was 0.8 too, but that range was 0.5 to 1.6, and it predicted the changes between one laboratory's films no better than assuming none. In–Zn and In–Ga–Zn oxides read 0.45 to 0.75, and no oxide of Hf or Zr could be checked. Other temperatures are nearly unchecked, and the cold values can be much lower still, as Si₃N₄'s was at 100 K.", "at_300_k_w_per_m_k": 0.797, "along_x_y_and_z_at_300_k_w_per_m_k": [0.797, 0.788, 0.808], "by_temperature_w_per_m_k": {"100 K": 0.421, "150 K": 0.563, "200 K": 0.668, "250 K": 0.744, "300 K": 0.797, "400 K": 0.864, "500 K": 0.9, "600 K": 0.922}}, "dielectric_response": {"method": "Perturbation theory in r²SCAN+rVV10 by our DFT code, on a shifted 2×2×2 mesh, with the ions' part from the harmonic modes at Γ. One soft mode can dominate that part in a cell.", "known_error": "These weren't themselves checked against measurements. In 356 oxide cells both constants were a median 2% above those of a method in VASP, whose static constant erred by about 25% against measured oxides. That one was 1.6 to 1.8 times too high for five of nine films with much La or Zr, and only 0.4 to 0.6 of the four highest measured constants, those of Nb₂O₅, SrTa₂O₆, LaLuO₃ and a bismuth borate.", "electronic_dielectric_constant": 4.32, "static_dielectric_constant": 18.5, "mean_born_charges_e": {"Hf": 4.83, "N": -3.07, "O": -2.49, "Sr": 2.65, "Y": 3.96}}, "run_times": ["r²SCAN+rVV10 relaxation, perturbation theory with a field and Allen–Feldman sums in our DFT code (101 atoms): 945 s on 16 vCPUs (AMD EPYC)."]}